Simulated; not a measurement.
{"formula": "Ca3Ag3AsP2", "space_group": "P-62m", "property": "phonon-limited electrical resistivity", "method": {"name": "An attempt at harmonic phonons and their coupling to the electrons by linear response in r²SCAN, without spin–orbit coupling", "program": "dft", "known_error": "In our tests it gave 0.35 to 1.6 times the measured resistivities of 37 compounds, and typically 0.85 times."}, "caution": "The crystal's structure or ground state is in some doubt; see the notes after the results.", "values": {"resistivity_300K_microohm_cm": null}, "structure": {"cell": {"a": 7.087, "c": 4.22}, "sites": [["Ca", "3f", 0.4159, 0, 0], ["Ag", "3g", 0.7419, 0, 0.5], ["As", "1a", 0, 0, 0], ["P", "2d", "1/3", "2/3", 0.5]], "relaxed_in": "r²SCAN", "starting_structure": "a calculated one from the Open Quantum Materials Database"}, "ground_state": {"method": "r²SCAN", "program": "dft", "energy_above_hull_meV_per_atom": 0, "magnetic_order": "none"}, "notes_on_the_results": {"notes": ["No value is given. On its mesh of k-points, and without spin–orbit coupling, r²SCAN gives it a gap of about 0.4 eV, so the linear response wasn't started. The crystal may be a semiconductor, or a semimetal whose small pockets that mesh misses.", "The remaining notes are on the crystal's structure and ground state.", "The ground state's bands, in r²SCAN, touch or overlap only slightly, and that functional can close a real gap."]}, "run_times": {"this_property": ["r²SCAN single point, 3 runs (9 atoms): from 13 s (96 k-points) to 19 s (243 k-points) on 4 vCPUs (Intel Xeon), summing to 48 s.", "r²SCAN relaxation (9 atoms, 112 k-points, 2 steps): 20 s on 4 vCPUs (Intel Xeon).", "Together these used 4.5 vCPU-minutes."]}}